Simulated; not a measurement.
{"material": "monolayer MoSi₂N₄ on In(001)", "family": "contacts to monolayer semiconductors", "design": {"channel": "MoSi2N4", "contact": "In", "face": "(001)"}, "system": "monolayer MoSi₂N₄ on In(001)", "channel": "MoSi₂N₄", "contact": "In", "contact_structure": "body-centred tetragonal", "contact_face": "(001)", "method": "One unstrained sheet on a slab of the contact, relaxed in r²SCAN+rVV10 by our DFT code, with 0.1 eV of Gaussian smearing, from a structure that the learned potential PET-MAD had chosen and relaxed. The free sheet's HSE06 band edges, with spin–orbit shifts from r²SCAN in VASP, are placed by the electrostatic potential at the sheet's innermost atoms. The values are the cells' weighted mean.", "check_against_measurements": {"summary": "Against published spectra of 18 monolayers on clean conductors (such as those of Bruix et al.), hole barriers were 0.20 eV off (root mean square, and 0.64 at worst), and the change from one channel to another 0.13 eV off, while three monolayer transistors' electron barriers (Xing et al. and Liu et al.) were 0.16 to 0.63 eV under the calculated ones. The change from one contact to another is much less sure: in those spectra it was 0.23 eV off, no better than predicting no change (0.20), and in devices, mostly of thicker flakes that were calculated as one sheet, it was 0.34 eV off against 0.42, a gain that rests on one laboratory's series, with only 5 of 14 large calculated changes measured at half their size or more. One more measured contact gave no result, as its relaxation didn't settle. A later comparison, with one spectrum each of MoSSe, WSSe, PtTe₂, phosphorene, arsenene and PbI₂ (such as that of Sakano et al.), was worse: their hole barriers were 0.38 eV off (0.73 for phosphorene), and a change of channel 0.41 eV, against 0.73 for predicting none. Beyond those, only the dichalcogenides of Mo and W, PtSe₂, InSe and GaSe were compared. The other properties, the metallic compounds and most of the other contacts weren't.", "properties": {"electron barrier": {"bar": "missed, with an error of 0.23 eV in a change of contact in spectra, against 0.20 for predicting no change, though it met the bar in devices and, over all the spectra, for a change of channel", "least_change_taken_as_resolved": "0.45 eV"}, "hole barrier": {"bar": "missed, with an error of 0.23 eV in a change of contact in spectra, against 0.20 for predicting no change, though it met the bar in devices and, over all the spectra, for a change of channel", "least_change_taken_as_resolved": "0.45 eV"}}, "failed": {"a barrier's change between two contacts, against spectra": "an error in a change of 0.23 eV, against a bar of 0.40 and 0.20 for predicting no change, though it beat that against devices"}}, "limits": "This is an ideal, clean and static contact to an undoped sheet, unlike a metal that is evaporated straight onto one. The free sheet's edges are moved rigidly, which leaves out the contact's screening of the gap and the mixing of their states. Barriers read from transistors can be far lower. Only pure Fe, Co and Ni have spin, and no charge density wave is looked for, though a contact's free top layer can relax into one. The sheet can shift one thin slab's work function by up to about 0.3 eV.", "definitions": "The electron barrier is the sheet's conduction edge less the Fermi level, and the hole barrier the Fermi level less its valence edge. The spacing is between the two facing planes of atoms. The work of separation parts the two without letting either relax.", "free_sheet": {"structure": "MoSi₂N₄ type (α₁)", "lattice_A": [2.889, 2.889], "ionisation_energy_eV": 5.873, "electron_affinity_eV": 3.496}, "values": {"electron_barrier_eV": 0.268, "hole_barrier_eV": 2.109, "work_function_of_slab_underside_eV": 4.05, "vacuum_level_change_on_adding_sheet_eV": -0.29, "rigid_work_of_separation_J_per_m2": 0.294, "spacing_between_outer_planes_A": 3.544}, "cells": [{"contact_thickness": "4 planes", "contact_strains": [0.0266, -0.006], "area_A2": 115.67, "weight": 0.5, "values": {"electron_barrier_eV": 0.231, "hole_barrier_eV": 2.146, "work_function_of_slab_underside_eV": 4.023, "vacuum_level_change_on_adding_sheet_eV": -0.299, "rigid_work_of_separation_J_per_m2": 0.292, "spacing_between_outer_planes_A": 3.542}, "largest_force_eV_per_A": 0.019, "structure_from_learned_potential": {"cell_A": [[-2.889, 10.009, 0.0], [-11.557, 0.0, 0.0], [0.0, 0.0, 31.603]], "symbols": ["Mo", "N", "Si", "N", "N", "Si", "N", "Mo", "N", "Si", "N", "N", "Si", "N", "Mo", "N", "Si", "N", "N", "Si", "N", "Mo", "N", "Si", "N", "N", "Si", "N", "Mo", "N", "Si", "N", "N", "Si", "N", "Mo", "N", "Si", "N", "N", "Si", "N", "Mo", "N", "Si", "N", "N", "Si", "N", "Mo", "N", "Si", "N", "N", "Si", "N", "Mo", "N", "Si", "N", "N", "Si", "N", "Mo", "N", "Si", "N", "N", "Si", "N", "Mo", "N", "Si", "N", "N", "Si", "N", "Mo", "N", "Si", "N", "N", "Si", "N", "Mo", "N", "Si", "N", "N", "Si", "N", "Mo", "N", "Si", "N", "N", "Si", "N", "Mo", "N", "Si", "N", "N", "Si", "N", "Mo", "N", "Si", "N", "N", "Si", "N", "In", "In", "In", "In", "In", "In", "In", "In", "In", "In", "In", "In", "In", "In", "In", "In", "In", "In", "In", "In", "In", "In", "In", "In", "In", "In", "In", "In", "In", "In", "In", "In", "In", "In", "In", "In", "In", "In", "In", "In", "In", "In", "In", "In"], "positions_A": [[-14.409, 3.028, 21.104], [-14.409, 4.696, 22.363], [-14.409, 4.695, 24.098], [-12.964, 3.861, 24.603], [-14.408, 4.697, 19.84], [-14.408, 4.696, 18.118], [-12.963, 3.861, 17.603], [-15.853, 5.53, 21.104], [-15.854, 7.198, 22.363], [-15.854, 7.197, 24.098], [-14.409, 6.364, 24.602], [-15.853, 7.199, 19.839], [-15.852, 7.199, 18.117], [-14.409, 6.363, 17.602], [-17.298, 8.032, 21.104], [-17.299, 9.7, 22.364], [-17.299, 9.699, 24.099], [-15.854, 8.866, 24.603], [-17.298, 9.701, 19.84], [-17.296, 9.702, 18.117], [-15.853, 8.866, 17.604], [-18.743, 10.534, 21.104], [-18.744, 12.203, 22.364], [-18.743, 12.202, 24.099], [-17.298, 11.368, 24.603], [-18.744, 12.203, 19.84], [-18.74, 12.203, 18.119], [-17.297, 11.369, 17.605], [-11.52, 3.028, 21.103], [-11.52, 4.696, 22.362], [-11.52, 4.695, 24.098], [-10.075, 3.861, 24.602], [-11.52, 4.697, 19.838], [-11.52, 4.698, 18.117], [-10.074, 3.864, 17.598], [-12.964, 5.53, 21.103], [-12.964, 7.199, 22.362], [-12.965, 7.197, 24.097], [-11.52, 6.363, 24.602], [-12.966, 7.198, 19.837], [-12.963, 7.199, 18.113], [-11.518, 6.365, 17.601], [-14.409, 8.032, 21.103], [-14.409, 9.701, 22.363], [-14.41, 9.699, 24.098], [-12.964, 8.866, 24.602], [-14.41, 9.701, 19.839], [-14.408, 9.701, 18.116], [-12.963, 8.867, 17.603], [-15.853, 10.534, 21.104], [-15.854, 12.203, 22.363], [-15.854, 12.202, 24.098], [-14.409, 11.368, 24.602], [-15.854, 12.203, 19.84], [-15.853, 12.202, 18.119], [-14.408, 11.369, 17.604], [-8.63, 3.027, 21.103], [-8.632, 4.696, 22.362], [-8.631, 4.695, 24.098], [-7.186, 3.861, 24.602], [-8.631, 4.698, 19.838], [-8.628, 4.697, 18.118], [-7.182, 3.864, 17.6], [-10.075, 5.53, 21.102], [-10.076, 7.198, 22.362], [-10.076, 7.197, 24.097], [-8.631, 6.364, 24.602], [-10.074, 7.201, 19.836], [-10.075, 7.198, 18.117], [-8.627, 6.366, 17.597], [-11.52, 8.032, 21.101], [-11.521, 9.7, 22.362], [-11.52, 9.699, 24.097], [-10.075, 8.866, 24.602], [-11.518, 9.703, 19.836], [-11.521, 9.701, 18.116], [-10.072, 8.869, 17.592], [-12.964, 10.534, 21.102], [-12.965, 12.203, 22.362], [-12.965, 12.201, 24.098], [-11.52, 11.368, 24.602], [-12.963, 12.204, 19.837], [-12.966, 12.205, 18.118], [-11.518, 11.371, 17.593], [-5.741, 3.027, 21.104], [-5.742, 4.696, 22.364], [-5.742, 4.695, 24.099], [-4.296, 3.861, 24.603], [-5.742, 4.697, 19.84], [-5.737, 4.697, 18.118], [-4.294, 3.862, 17.606], [-7.185, 5.53, 21.104], [-7.187, 7.198, 22.363], [-7.186, 7.197, 24.098], [-5.741, 6.364, 24.603], [-7.187, 7.198, 19.84], [-7.18, 7.2, 18.12], [-5.739, 6.365, 17.606], [-8.63, 8.032, 21.104], [-8.632, 9.7, 22.363], [-8.631, 9.699, 24.098], [-7.186, 8.866, 24.603], [-8.633, 9.7, 19.838], [-8.625, 9.703, 18.118], [-7.183, 8.867, 17.605], [-10.075, 10.534, 21.103], [-10.076, 12.202, 22.363], [-10.076, 12.201, 24.098], [-8.631, 11.368, 24.603], [-10.077, 12.203, 19.837], [-10.07, 12.205, 18.117], [-8.627, 11.369, 17.602], [-5.527, 8.198, 14.372], [-3.73, 5.525, 14.409], [-1.903, 2.881, 14.343], [-0.06, 0.125, 14.287], [-9.956, 9.014, 14.494], [-8.228, 6.406, 14.447], [-6.402, 3.718, 14.344], [-4.489, 0.941, 14.354], [-12.584, 7.236, 14.242], [-10.608, 4.3, 14.367], [-8.802, 1.604, 14.48], [-3.283, 7.734, 11.87], [-1.445, 5.004, 11.87], [-11.163, 2.275, 11.87], [-12.214, 9.554, 11.87], [-7.748, 8.644, 11.87], [-5.91, 5.914, 11.87], [-4.071, 3.185, 11.87], [-2.233, 0.455, 11.87], [-10.375, 6.824, 11.87], [-8.536, 4.094, 11.87], [-6.698, 1.365, 11.87], [-12.608, 7.279, 9.458], [-10.769, 4.549, 9.458], [-8.93, 1.82, 9.458], [-9.981, 9.099, 9.458], [-5.516, 8.189, 9.458], [-3.677, 5.459, 9.458], [-1.839, 2.73, 9.458], [0.0, 0.0, 9.458], [-8.142, 6.369, 9.458], [-6.304, 3.64, 9.458], [-4.465, 0.91, 9.458], [-10.375, 6.824, 7.0], [-8.536, 4.094, 7.0], [-6.698, 1.365, 7.0], [-7.748, 8.644, 7.0], [-3.283, 7.734, 7.0], [-1.445, 5.004, 7.0], [-11.163, 2.275, 7.0], [-12.214, 9.554, 7.0], [-5.91, 5.914, 7.0], [-4.071, 3.185, 7.0], [-2.233, 0.455, 7.0]]}, "structure_after_dft": {"cell_A": [[-2.889, 10.009, 0.0], [-11.557, 0.0, 0.0], [0.0, 0.0, 31.603]], "symbols": ["Mo", "N", "Si", "N", "N", "Si", "N", "Mo", "N", "Si", "N", "N", "Si", "N", "Mo", "N", "Si", "N", "N", "Si", "N", "Mo", "N", "Si", "N", "N", "Si", "N", "Mo", "N", "Si", "N", "N", "Si", "N", "Mo", "N", "Si", "N", "N", "Si", "N", "Mo", "N", "Si", "N", "N", "Si", "N", "Mo", "N", "Si", "N", "N", "Si", "N", "Mo", "N", "Si", "N", "N", "Si", "N", "Mo", "N", "Si", "N", "N", "Si", "N", "Mo", "N", "Si", "N", "N", "Si", "N", "Mo", "N", "Si", "N", "N", "Si", "N", "Mo", "N", "Si", "N", "N", "Si", "N", "Mo", "N", "Si", "N", "N", "Si", "N", "Mo", "N", "Si", "N", "N", "Si", "N", "Mo", "N", "Si", "N", "N", "Si", "N", "In", "In", "In", "In", "In", "In", "In", "In", "In", "In", "In", "In", "In", "In", "In", "In", "In", "In", "In", "In", "In", "In", "In", "In", "In", "In", "In", "In", "In", "In", "In", "In", "In", "In", "In", "In", "In", "In", "In", "In", "In", "In", "In", "In"], "positions_A": [[-14.409, 3.026, 21.166], [-14.409, 4.694, 22.411], [-14.41, 4.694, 24.146], [-12.965, 3.86, 24.642], [-14.409, 4.694, 19.922], [-14.409, 4.694, 18.187], [-12.965, 3.86, 17.694], [-15.854, 5.528, 21.166], [-15.854, 7.196, 22.411], [-15.854, 7.196, 24.146], [-14.41, 6.362, 24.642], [-15.854, 7.197, 19.921], [-15.854, 7.197, 18.187], [-14.41, 6.362, 17.694], [-17.299, 8.031, 21.166], [-17.299, 9.699, 22.411], [-17.299, 9.699, 24.146], [-15.854, 8.864, 24.642], [-17.299, 9.699, 19.921], [-17.298, 9.699, 18.187], [-15.854, 8.865, 17.694], [-18.743, 10.533, 21.166], [-18.743, 12.201, 22.411], [-18.744, 12.201, 24.146], [-17.299, 11.367, 24.642], [-18.743, 12.201, 19.921], [-18.743, 12.202, 18.187], [-17.299, 11.367, 17.693], [-11.52, 3.026, 21.166], [-11.52, 4.694, 22.411], [-11.52, 4.694, 24.146], [-10.076, 3.86, 24.642], [-11.52, 4.694, 19.921], [-11.52, 4.695, 18.187], [-10.075, 3.86, 17.693], [-12.965, 5.528, 21.166], [-12.965, 7.196, 22.411], [-12.965, 7.196, 24.146], [-11.52, 6.362, 24.642], [-12.965, 7.197, 19.921], [-12.965, 7.197, 18.187], [-11.52, 6.363, 17.693], [-14.409, 8.031, 21.166], [-14.41, 9.698, 22.411], [-14.41, 9.698, 24.146], [-12.965, 8.864, 24.642], [-14.409, 9.699, 19.921], [-14.409, 9.699, 18.187], [-12.964, 8.865, 17.693], [-15.854, 10.533, 21.166], [-15.854, 12.201, 22.411], [-15.854, 12.201, 24.146], [-14.41, 11.367, 24.642], [-15.854, 12.201, 19.921], [-15.854, 12.201, 18.187], [-14.409, 11.367, 17.693], [-8.631, 3.026, 21.166], [-8.631, 4.694, 22.411], [-8.631, 4.694, 24.146], [-7.186, 3.86, 24.642], [-8.631, 4.695, 19.921], [-8.631, 4.694, 18.188], [-7.186, 3.86, 17.693], [-10.075, 5.528, 21.166], [-10.076, 7.196, 22.411], [-10.076, 7.196, 24.146], [-8.631, 6.362, 24.642], [-10.075, 7.197, 19.921], [-10.076, 7.196, 18.187], [-8.631, 6.362, 17.693], [-11.52, 8.031, 21.166], [-11.52, 9.699, 22.411], [-11.52, 9.699, 24.146], [-10.076, 8.864, 24.642], [-11.52, 9.699, 19.921], [-11.521, 9.699, 18.187], [-10.075, 8.865, 17.692], [-12.965, 10.533, 21.166], [-12.965, 12.201, 22.411], [-12.965, 12.201, 24.146], [-11.52, 11.367, 24.642], [-12.964, 12.201, 19.921], [-12.965, 12.201, 18.187], [-11.52, 11.367, 17.693], [-5.742, 3.026, 21.166], [-5.742, 4.694, 22.411], [-5.742, 4.694, 24.146], [-4.297, 3.86, 24.642], [-5.742, 4.694, 19.921], [-5.741, 4.695, 18.187], [-4.297, 3.86, 17.693], [-7.186, 5.528, 21.166], [-7.186, 7.196, 22.411], [-7.186, 7.196, 24.146], [-5.742, 6.362, 24.642], [-7.186, 7.197, 19.921], [-7.185, 7.197, 18.187], [-5.742, 6.363, 17.693], [-8.631, 8.031, 21.166], [-8.631, 9.699, 22.411], [-8.631, 9.699, 24.146], [-7.186, 8.864, 24.642], [-8.631, 9.699, 19.921], [-8.63, 9.699, 18.187], [-7.186, 8.865, 17.693], [-10.076, 10.533, 21.166], [-10.076, 12.201, 22.411], [-10.076, 12.201, 24.146], [-8.631, 11.367, 24.642], [-10.075, 12.201, 19.922], [-10.075, 12.201, 18.188], [-8.631, 11.367, 17.693], [-5.524, 8.186, 14.144], [-3.686, 5.483, 14.16], [-1.868, 2.782, 14.15], [-0.026, 0.054, 14.138], [-9.963, 9.069, 14.174], [-8.166, 6.378, 14.165], [-6.326, 3.665, 14.149], [-4.482, 0.92, 14.152], [-12.595, 7.28, 14.125], [-10.709, 4.466, 14.145], [-8.874, 1.747, 14.158], [-3.283, 7.734, 11.673], [-1.445, 5.004, 11.673], [-11.163, 2.275, 11.673], [-12.214, 9.554, 11.673], [-7.748, 8.644, 11.673], [-5.91, 5.914, 11.673], [-4.071, 3.185, 11.673], [-2.233, 0.455, 11.673], [-10.375, 6.824, 11.673], [-8.536, 4.094, 11.673], [-6.698, 1.365, 11.673], [-12.608, 7.279, 9.294], [-10.769, 4.549, 9.294], [-8.93, 1.82, 9.294], [-9.981, 9.099, 9.294], [-5.516, 8.189, 9.294], [-3.677, 5.459, 9.294], [-1.839, 2.73, 9.294], [0.0, 0.0, 9.294], [-8.142, 6.369, 9.294], [-6.304, 3.64, 9.294], [-4.465, 0.91, 9.294], [-10.375, 6.824, 6.828], [-8.536, 4.094, 6.828], [-6.698, 1.365, 6.828], [-7.748, 8.644, 6.828], [-3.283, 7.734, 6.828], [-1.445, 5.004, 6.828], [-11.163, 2.275, 6.828], [-12.214, 9.554, 6.828], [-5.91, 5.914, 6.828], [-4.071, 3.185, 6.828], [-2.233, 0.455, 6.828]]}}, {"contact_thickness": "5 planes", "contact_strains": [0.0266, -0.006], "area_A2": 115.67, "weight": 0.5, "values": {"electron_barrier_eV": 0.305, "hole_barrier_eV": 2.072, "work_function_of_slab_underside_eV": 4.077, "vacuum_level_change_on_adding_sheet_eV": -0.281, "rigid_work_of_separation_J_per_m2": 0.296, "spacing_between_outer_planes_A": 3.546}, "largest_force_eV_per_A": 0.037, "structure_from_learned_potential": {"cell_A": [[-2.889, 10.009, 0.0], [-11.557, 0.0, 0.0], [0.0, 0.0, 34.077]], "symbols": ["Mo", "N", "Si", "N", "N", "Si", "N", "Mo", "N", "Si", "N", "N", "Si", "N", "Mo", "N", "Si", "N", "N", "Si", "N", "Mo", "N", "Si", "N", "N", "Si", "N", "Mo", "N", "Si", "N", "N", "Si", "N", "Mo", "N", "Si", "N", "N", "Si", "N", "Mo", "N", "Si", "N", "N", "Si", "N", "Mo", "N", "Si", "N", "N", "Si", "N", "Mo", "N", "Si", "N", "N", "Si", "N", "Mo", "N", "Si", "N", "N", "Si", "N", "Mo", "N", "Si", "N", "N", "Si", "N", "Mo", "N", "Si", "N", "N", "Si", "N", "Mo", "N", "Si", "N", "N", "Si", "N", "Mo", "N", "Si", "N", "N", "Si", "N", "Mo", "N", "Si", "N", "N", "Si", "N", "Mo", "N", "Si", "N", "N", "Si", "N", "In", "In", "In", "In", "In", "In", "In", "In", "In", "In", "In", "In", "In", "In", "In", "In", "In", "In", "In", "In", "In", "In", "In", "In", "In", "In", "In", "In", "In", "In", "In", "In", "In", "In", "In", "In", "In", "In", "In", "In", "In", "In", "In", "In", "In", "In", "In", "In", "In", "In", "In", "In", "In", "In", "In"], "positions_A": [[-12.806, 7.298, 23.578], [-12.807, 8.967, 24.838], [-12.806, 8.966, 26.572], [-11.361, 8.133, 27.077], [-12.806, 8.968, 22.314], [-12.804, 8.968, 20.591], [-11.36, 8.133, 20.081], [-14.251, 9.8, 23.578], [-14.252, 11.469, 24.838], [-14.251, 11.468, 26.572], [-12.806, 10.635, 27.077], [-14.251, 11.47, 22.315], [-14.248, 11.47, 20.593], [-12.805, 10.635, 20.08], [-15.695, 12.303, 23.577], [-15.696, 13.972, 24.837], [-15.696, 13.971, 26.572], [-14.251, 13.137, 27.077], [-15.696, 13.972, 22.314], [-15.691, 13.972, 20.59], [-14.248, 13.137, 20.08], [-17.14, 14.805, 23.577], [-17.141, 16.474, 24.837], [-17.14, 16.473, 26.572], [-15.695, 15.639, 27.077], [-17.141, 16.474, 22.313], [-17.136, 16.475, 20.591], [-15.693, 15.64, 20.079], [-9.916, 7.298, 23.578], [-9.917, 8.968, 24.837], [-9.917, 8.966, 26.572], [-8.472, 8.133, 27.076], [-9.917, 8.968, 22.314], [-9.915, 8.968, 20.59], [-8.471, 8.134, 20.079], [-11.361, 9.801, 23.578], [-11.362, 11.47, 24.838], [-11.362, 11.469, 26.572], [-9.916, 10.635, 27.077], [-11.362, 11.47, 22.314], [-11.36, 11.47, 20.591], [-9.916, 10.636, 20.08], [-12.806, 12.303, 23.578], [-12.806, 13.972, 24.838], [-12.806, 13.971, 26.572], [-11.361, 13.137, 27.077], [-12.806, 13.972, 22.315], [-12.804, 13.972, 20.592], [-11.36, 13.137, 20.079], [-14.25, 14.805, 23.578], [-14.251, 16.474, 24.837], [-14.251, 16.473, 26.572], [-12.806, 15.64, 27.077], [-14.251, 16.474, 22.314], [-14.249, 16.474, 20.591], [-12.805, 15.639, 20.079], [-7.028, 7.299, 23.576], [-7.028, 8.967, 24.836], [-7.028, 8.966, 26.571], [-5.583, 8.133, 27.076], [-7.026, 8.969, 22.311], [-7.028, 8.967, 20.589], [-5.581, 8.135, 20.068], [-8.472, 9.801, 23.576], [-8.473, 11.47, 24.836], [-8.472, 11.468, 26.572], [-7.028, 10.635, 27.076], [-8.471, 11.471, 22.312], [-8.473, 11.47, 20.59], [-7.027, 10.637, 20.069], [-9.917, 12.303, 23.577], [-9.917, 13.972, 24.837], [-9.917, 13.971, 26.572], [-8.472, 13.137, 27.076], [-9.917, 13.972, 22.313], [-9.917, 13.973, 20.591], [-8.471, 13.139, 20.075], [-11.361, 14.805, 23.578], [-11.362, 16.474, 24.837], [-11.362, 16.473, 26.572], [-9.917, 15.639, 27.076], [-11.362, 16.474, 22.313], [-11.36, 16.474, 20.589], [-9.915, 15.64, 20.078], [-4.138, 7.298, 23.577], [-4.139, 8.967, 24.837], [-4.139, 8.966, 26.572], [-2.694, 8.133, 27.077], [-4.14, 8.967, 22.312], [-4.134, 8.968, 20.59], [-2.691, 8.134, 20.079], [-5.583, 9.8, 23.577], [-5.584, 11.469, 24.836], [-5.584, 11.468, 26.572], [-4.138, 10.635, 27.076], [-5.584, 11.47, 22.311], [-5.579, 11.471, 20.589], [-4.135, 10.636, 20.077], [-7.027, 12.303, 23.577], [-7.028, 13.972, 24.836], [-7.028, 13.971, 26.572], [-5.583, 13.137, 27.076], [-7.028, 13.973, 22.312], [-7.026, 13.972, 20.591], [-5.58, 13.138, 20.075], [-8.472, 14.805, 23.577], [-8.473, 16.474, 24.836], [-8.473, 16.473, 26.571], [-7.028, 15.639, 27.076], [-8.471, 16.476, 22.312], [-8.472, 16.474, 20.59], [-7.025, 15.641, 20.073], [-5.52, 8.183, 16.871], [-3.735, 5.52, 16.848], [-1.894, 2.798, 16.783], [-0.018, 0.03, 16.81], [-9.999, 9.149, 16.727], [-8.11, 6.33, 16.727], [-6.224, 3.534, 16.798], [-4.407, 0.826, 16.88], [-12.613, 7.293, 16.826], [-10.791, 4.59, 16.818], [-8.962, 1.893, 16.762], [-3.283, 7.734, 14.335], [-1.445, 5.004, 14.335], [-11.163, 2.275, 14.335], [-12.214, 9.554, 14.335], [-7.748, 8.644, 14.335], [-5.91, 5.914, 14.335], [-4.071, 3.185, 14.335], [-2.233, 0.455, 14.335], [-10.375, 6.824, 14.335], [-8.536, 4.094, 14.335], [-6.698, 1.365, 14.335], [-12.608, 7.279, 11.891], [-10.769, 4.549, 11.891], [-8.93, 1.82, 11.891], [-9.981, 9.099, 11.891], [-5.516, 8.189, 11.891], [-3.677, 5.459, 11.891], [-1.839, 2.73, 11.891], [0.0, 0.0, 11.891], [-8.142, 6.369, 11.891], [-6.304, 3.64, 11.891], [-4.465, 0.91, 11.891], [-10.375, 6.824, 9.447], [-8.536, 4.094, 9.447], [-6.698, 1.365, 9.447], [-7.748, 8.644, 9.447], [-3.283, 7.734, 9.447], [-1.445, 5.004, 9.447], [-11.163, 2.275, 9.447], [-12.214, 9.554, 9.447], [-5.91, 5.914, 9.447], [-4.071, 3.185, 9.447], [-2.233, 0.455, 9.447], [-8.142, 6.369, 7.0], [-6.304, 3.64, 7.0], [-4.465, 0.91, 7.0], [-5.516, 8.189, 7.0], [-12.608, 7.279, 7.0], [-10.769, 4.549, 7.0], [-8.93, 1.82, 7.0], [-9.981, 9.099, 7.0], [-3.677, 5.459, 7.0], [-1.839, 2.73, 7.0], [0.0, 0.0, 7.0]]}, "structure_after_dft": {"cell_A": [[-2.889, 10.009, 0.0], [-11.557, 0.0, 0.0], [0.0, 0.0, 34.077]], "symbols": ["Mo", "N", "Si", "N", "N", "Si", "N", "Mo", "N", "Si", "N", "N", "Si", "N", "Mo", "N", "Si", "N", "N", "Si", "N", "Mo", "N", "Si", "N", "N", "Si", "N", "Mo", "N", "Si", "N", "N", "Si", "N", "Mo", "N", "Si", "N", "N", "Si", "N", "Mo", "N", "Si", "N", "N", "Si", "N", "Mo", "N", "Si", "N", "N", "Si", "N", "Mo", "N", "Si", "N", "N", "Si", "N", "Mo", "N", "Si", "N", "N", "Si", "N", "Mo", "N", "Si", "N", "N", "Si", "N", "Mo", "N", "Si", "N", "N", "Si", "N", "Mo", "N", "Si", "N", "N", "Si", "N", "Mo", "N", "Si", "N", "N", "Si", "N", "Mo", "N", "Si", "N", "N", "Si", "N", "Mo", "N", "Si", "N", "N", "Si", "N", "In", "In", "In", "In", "In", "In", "In", "In", "In", "In", "In", "In", "In", "In", "In", "In", "In", "In", "In", "In", "In", "In", "In", "In", "In", "In", "In", "In", "In", "In", "In", "In", "In", "In", "In", "In", "In", "In", "In", "In", "In", "In", "In", "In", "In", "In", "In", "In", "In", "In", "In", "In", "In", "In", "In"], "positions_A": [[-12.807, 7.297, 23.619], [-12.806, 8.966, 24.864], [-12.806, 8.966, 26.598], [-11.362, 8.132, 27.095], [-12.807, 8.965, 22.374], [-12.807, 8.965, 20.64], [-11.363, 8.131, 20.147], [-14.251, 9.8, 23.619], [-14.251, 11.468, 24.864], [-14.251, 11.468, 26.598], [-12.806, 10.634, 27.094], [-14.251, 11.468, 22.374], [-14.251, 11.467, 20.639], [-12.807, 10.633, 20.146], [-15.696, 12.302, 23.619], [-15.696, 13.97, 24.864], [-15.696, 13.97, 26.598], [-14.251, 13.136, 27.095], [-15.696, 13.97, 22.374], [-15.696, 13.97, 20.639], [-14.252, 13.135, 20.146], [-17.14, 14.804, 23.619], [-17.14, 16.472, 24.864], [-17.14, 16.472, 26.599], [-15.696, 15.638, 27.095], [-17.141, 16.472, 22.375], [-17.141, 16.472, 20.64], [-15.696, 15.638, 20.146], [-9.917, 7.297, 23.619], [-9.917, 8.966, 24.864], [-9.917, 8.966, 26.598], [-8.472, 8.132, 27.095], [-9.917, 8.966, 22.374], [-9.918, 8.965, 20.639], [-8.473, 8.131, 20.146], [-11.362, 9.8, 23.619], [-11.362, 11.468, 24.864], [-11.362, 11.468, 26.598], [-9.917, 10.634, 27.095], [-11.362, 11.468, 22.374], [-11.362, 11.467, 20.639], [-9.917, 10.634, 20.146], [-12.807, 12.302, 23.619], [-12.806, 13.97, 24.864], [-12.806, 13.97, 26.598], [-11.362, 13.136, 27.095], [-12.807, 13.97, 22.374], [-12.807, 13.969, 20.639], [-11.362, 13.136, 20.146], [-14.251, 14.804, 23.619], [-14.251, 16.472, 24.864], [-14.251, 16.472, 26.598], [-12.806, 15.638, 27.095], [-14.252, 16.472, 22.375], [-14.252, 16.472, 20.64], [-12.807, 15.638, 20.147], [-7.028, 7.297, 23.62], [-7.028, 8.966, 24.864], [-7.028, 8.966, 26.599], [-5.583, 8.132, 27.095], [-7.028, 8.966, 22.375], [-7.029, 8.965, 20.641], [-5.584, 8.131, 20.148], [-8.473, 9.8, 23.619], [-8.473, 11.468, 24.864], [-8.472, 11.468, 26.599], [-7.028, 10.634, 27.095], [-8.473, 11.467, 22.375], [-8.474, 11.468, 20.641], [-7.028, 10.633, 20.147], [-9.918, 12.302, 23.619], [-9.917, 13.97, 24.864], [-9.917, 13.97, 26.599], [-8.472, 13.136, 27.095], [-9.917, 13.97, 22.374], [-9.918, 13.97, 20.639], [-8.473, 13.135, 20.147], [-11.362, 14.804, 23.619], [-11.362, 16.472, 24.864], [-11.362, 16.472, 26.599], [-9.917, 15.638, 27.095], [-11.362, 16.472, 22.375], [-11.363, 16.472, 20.64], [-9.918, 15.638, 20.147], [-4.139, 7.297, 23.619], [-4.138, 8.966, 24.864], [-4.138, 8.966, 26.599], [-2.694, 8.132, 27.095], [-4.139, 8.965, 22.375], [-4.138, 8.965, 20.64], [-2.695, 8.131, 20.146], [-5.583, 9.8, 23.619], [-5.583, 11.468, 24.864], [-5.583, 11.468, 26.599], [-4.138, 10.634, 27.095], [-5.584, 11.468, 22.375], [-5.583, 11.467, 20.641], [-4.139, 10.633, 20.146], [-7.028, 12.302, 23.62], [-7.028, 13.97, 24.864], [-7.028, 13.97, 26.599], [-5.583, 13.136, 27.095], [-7.028, 13.97, 22.375], [-7.029, 13.969, 20.641], [-5.584, 13.135, 20.146], [-8.473, 14.804, 23.619], [-8.473, 16.472, 24.864], [-8.472, 16.472, 26.599], [-7.028, 15.638, 27.095], [-8.473, 16.472, 22.376], [-8.474, 16.471, 20.641], [-7.029, 15.638, 20.147], [-5.517, 8.184, 16.603], [-3.683, 5.476, 16.595], [-1.86, 2.746, 16.606], [-0.018, 0.009, 16.6], [-9.976, 9.11, 16.589], [-8.129, 6.353, 16.6], [-6.288, 3.621, 16.587], [-4.449, 0.891, 16.615], [-12.605, 7.293, 16.615], [-10.78, 4.557, 16.597], [-8.945, 1.831, 16.6], [-3.283, 7.734, 14.211], [-1.445, 5.004, 14.211], [-11.163, 2.275, 14.211], [-12.214, 9.554, 14.211], [-7.748, 8.644, 14.211], [-5.91, 5.914, 14.211], [-4.071, 3.185, 14.211], [-2.233, 0.455, 14.211], [-10.375, 6.824, 14.211], [-8.536, 4.094, 14.211], [-6.698, 1.365, 14.211], [-12.608, 7.279, 11.791], [-10.769, 4.549, 11.791], [-8.93, 1.82, 11.791], [-9.981, 9.099, 11.791], [-5.516, 8.189, 11.791], [-3.677, 5.459, 11.791], [-1.839, 2.73, 11.791], [0.0, 0.0, 11.791], [-8.142, 6.369, 11.791], [-6.304, 3.64, 11.791], [-4.465, 0.91, 11.791], [-10.375, 6.824, 9.374], [-8.536, 4.094, 9.374], [-6.698, 1.365, 9.374], [-7.748, 8.644, 9.374], [-3.283, 7.734, 9.374], [-1.445, 5.004, 9.374], [-11.163, 2.275, 9.374], [-12.214, 9.554, 9.374], [-5.91, 5.914, 9.374], [-4.071, 3.185, 9.374], [-2.233, 0.455, 9.374], [-8.142, 6.369, 6.987], [-6.304, 3.64, 6.987], [-4.465, 0.91, 6.987], [-5.516, 8.189, 6.987], [-12.608, 7.279, 6.987], [-10.769, 4.549, 6.987], [-8.93, 1.82, 6.987], [-9.981, 9.099, 6.987], [-3.677, 5.459, 6.987], [-1.839, 2.73, 6.987], [0.0, 0.0, 6.987]]}}], "run_times": ["starting structure from the learned potential PET-MAD, 2 runs (156 to 167 atoms): 68 to 76 s each on 16 vCPUs (Intel Xeon).", "r²SCAN+rVV10 relaxation in our DFT code, 2 runs (156 to 167 atoms): 744 to 1,277 s each on 60 vCPUs (AMD EPYC).", "r²SCAN+rVV10 single point in our DFT code, 2 runs (156 to 167 atoms): 331 to 466 s each on 60 vCPUs (Intel Xeon).", "r²SCAN+rVV10 single points on the whole and its two parts in our DFT code, 2 runs (156 to 167 atoms): 184 to 266 s each on 60 vCPUs (AMD EPYC)."]}